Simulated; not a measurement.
{"formula": "Sc6AlAs2", "space_group": "P-62m", "property": "magnetic ground state among collinear orders", "method": {"name": "r²SCAN", "program": "dft", "known_error": "On metals with no moment on V to Ni or in an f shell in our tests, it told rightly whether a magnet has a net moment or is an antiferromagnet in 4 of 7, gave moments to 7 of 18 that have no magnetic order, and made weak magnets' moments several times too large. Its competing phases and elements may have used any of our builds. Put on one zero, their energies agreed within 0.13 meV per atom in nine of ten, but about one magnetic run in fifty ended in another state."}, "notes": ["The moments are spins alone, and a site's is that within a sphere whose radius is about 0.4 of its atom's shortest bond.", "A label such as Sc1 counts that element's sites, in the structure's order.", "r²SCAN can give a metal moments that are too large, or that the real one lacks, and can choose the wrong order."], "caution": "Some of these results are doubtful; see the notes after them.", "structure": {"cell": {"a": 7.292, "c": 4.111}, "sites": [["Sc", "3f", 0.4142, 0, 0], ["Sc", "3g", 0.7472, 0, 0.5], ["Al", "1a", 0, 0, 0], ["As", "2d", "1/3", "2/3", 0.5]], "relaxed_in": "r²SCAN", "starting_structure": "a calculated one from the Alexandria database"}, "values": {"magnetic_order": "ferromagnetic", "kind_of_order_is_decided_in_this_method": true, "net_moment_μB_per_formula_unit": 5.9, "magnetisation_T": 0.36, "site_moments_μB": {"Sc1": 0.65, "Sc2": 0.47, "Al": -0.06}, "spin_polarisation_at_fermi_level_percent": -51, "list_of_orders": [{"order": "parallel spins", "energy_meV_per_magnetic_atom": 0}, {"order": "spins opposed in none of the Sc1–Sc2 pairs at 3.18 Å, 1/4 at 3.34 Å and 1/3 of the Sc1–Sc1 pairs at 3.80 Å (0.2 to 0.5 μB on only 5/6 of the Sc)", "energy_meV_per_magnetic_atom": 25}, {"order": "spins opposed in 2/3 of the Sc1–Sc2 pairs at 3.18 Å, none at 3.34 Å and 2/3 of the Sc1–Sc1 pairs at 3.80 Å (0.3 to 0.6 μB on Sc)", "energy_meV_per_magnetic_atom": 25}]}, "ground_state": {"method": "r²SCAN", "program": "dft", "energy_above_hull_meV_per_atom": 49}, "notes_on_the_results": {"notes": ["By their coarse meshes of k-points, the list's energies can be several meV off.", "The polarisation is averaged over about 0.1 eV, and is negative since it favours the minority spin.", "This is the lowest state found from 11 collinear starts. The list's distances and energies, per Sc, are from rougher runs with fewer k-points, on the structure relaxed from parallel spins. With the two compared states relaxed and with the full k-points, the best other state (spins opposed in none of the Sc1–Sc2 pairs at 3.18 Å, none at 3.34 Å and 1/3 of Sc1–Sc1 at 3.80 Å) lies 13.4 meV per Sc higher. The list leaves out further states, from +27 up.", "The best other state has relaxed into a structure that differs from the ground state's by a strain of up to 2.9% and shifts of up to 0.06 Å. A start with parallel spins that is relaxed from there reaches no clearly lower form."]}}